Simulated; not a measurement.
{"formula": "NaCePo2", "space_group": "R-3m", "property": "refractive index and optical absorption", "method": {"name": "r²SCAN+rVV10 by independent particles, moved to HSE06's gap, without excitons, local fields, phonons or spin–orbit coupling", "program": "dft", "known_error": "We have no test on magnets, and in our tests on 54 other crystals with direct gaps over 1.2 eV, it missed the refractive index measured below the gap by 3% on average."}, "notes": ["In a magnet one shift for all transitions is crude, and those within an ion's own shell, which colour many such crystals, are missing. With Po, spin–orbit coupling could lower the edge by anything from almost nothing to about 1.2 eV, and no value from this spectrum is corrected for that. If p, d or f levels of Po form a band edge, spin–orbit coupling mixes them, which can brighten a weak or forbidden transition, though not one that parity forbids. r²SCAN+rVV10 misplaces the f levels of Ce, so the transitions from or to them are unreliable.", "Spin–orbit coupling, which is left out, splits a partly filled f shell, and may change the gap and this spectrum markedly.", "The onsets share the error of HSE06's gap. We have no test on such magnets, and in our tests on 44 magnetic insulators of 3d metals HSE06 missed the measured gap by 0.7 eV on average.", "The remaining notes are on the crystal's structure and ground state.", "One compound that might be among its lowest competing phases, Ce₁₀Po₁₉ (structure by analogy, space group P4_2/n, with 58 atoms in its primitive cell), went uncalculated, so the energy above the hull may be too low.", "Nearly all the compounds of Po from which the hull is built are copies of like elements' compounds, so a missing competing phase is likelier than usual.", "r²SCAN leaves the 4f electron of trivalent Ce at the Fermi level, which can make an insulator a metal. A partly filled 4f shell has several states in r²SCAN, and a calculation can end in one that is up to 0.1 eV per atom above the lowest.", "r²SCAN+rVV10 can choose the wrong magnetic order, or give one to a crystal that really has none."], "caution": "Some of these results are doubtful; see the notes after them.", "values": {"refractive_index_at_long_wavelengths": 2.6, "electronic_permittivity": 6.79, "refractive_index_at_589_nm": 2.87, "refractive_index_at_589_nm_by_polarisation": {"across c": 2.94, "along c": 2.73}, "birefringence_at_long_wavelengths": 0.147, "birefringence_at_589_nm": 0.221, "abbe_number": null, "onset_of_direct_absorption_at_1_per_μm_eV": 2.66, "onset_above_band_gap_eV": 0.85, "onset_of_direct_absorption_at_10_per_μm_eV": 2.99, "direct_absorption_at_589_nm_per_μm": 0.52, "efficiency_of_an_ideal_solar_cell_0.5_μm_thick_by_direct_absorption_percent": 10.3}, "structure": {"cell": {"a": 4.669, "c": 22.701}, "sites": [["Na", "3a", 0, 0, 0], ["Ce", "3b", 0, 0, 0.5], ["Po", "6c", 0, 0, 0.2487]], "relaxed_in": "r²SCAN+rVV10", "starting_structure": "a guess, made by putting other elements into another crystal's structure, with its cell estimated from like compounds, by learned potentials and a fit to DFT's volumes"}, "ground_state": {"method": "r²SCAN+rVV10", "program": "dft", "energy_above_hull_meV_per_atom": 0, "magnetic_order": "antiferromagnetic"}, "notes_on_the_results": {"notes": ["Every transition is moved up by 0.99 eV, which makes the least direct gap 1.99 eV, as in HSE06. The band gap in HSE06 is 1.81 eV, and without phonons nothing is absorbed between the two.", "The transition across r²SCAN+rVV10's least direct gap is forbidden or nearly so: its Kane energy 2|p|²/m is under 0.01 eV. The first transition at that point whose mean Kane energy is 1 eV or more lies 3.02 eV higher.", "Direct absorption that is under 1 per μm, but can still matter in a thick piece, begins at the least direct gap of 1.99 eV.", "The polarisations' onsets lie close together: their spread, from where one reaches 1 per μm to where all do, is 0.07 eV.", "Up to 9 eV, the mean ε₂, smoothed by 0.1 eV, has peaks of 13 at 3.7 eV and 12 at 6.1 eV.", "Light of 589 nm lies above the direct gap, so the index there is the real part of a complex one, which we haven't tested and which can change fast with the wavelength. The mean index rises by 0.2817 from 656 to 486 nm, for an Abbe number of 6.6, which doesn't count, since the crystal absorbs at or near those wavelengths.", "Sunlight (AM1.5G) offers 19.3 mA/cm² above the band gap of 1.81 eV, of which a film 500 nm thick on a mirror, with no reflection at its front, absorbs 7.5 by direct transitions. With only the radiative loss of a perfect absorber with that gap, a film's efficiency would be 10.3%.", "The order of its spins splits polarisations that the given structure makes alike, so the spread of the onsets is unsure, and the birefringence may owe something to that order.", "The remaining notes are on the crystal's structure and ground state.", "Beside the open 4f shell of trivalent Ce, the gap in r²SCAN+rVV10 usually opens at the 4f levels, and one of this size was typically a third of HSE06's in our tests."]}, "run_times": {"this_property": ["HSE06 single point with band energies (8 atoms, 30 k-points, bands at 5 k-points, spin-polarised): 8.1 min on 16 vCPUs (Intel Xeon).", "r²SCAN+rVV10 single point with independent-particle optics, 2 runs (8 atoms, 128 k-points, spin-polarised): 56 s (1 k-point for the optics, 39 empty bands) and 17 min (73 empty bands, k·p interpolation between the k-points) on 16 vCPUs (Intel Xeon).", "Together these used 6.9 vCPU-hours."]}}